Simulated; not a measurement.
{"formula": "Mg2CrWO6", "space_group": "P2_1/c", "property": "orbital make-up of the electronic states", "method": {"name": "r²SCAN+U (U = 1 eV on Cr and 3 eV on W), with Löwdin's projections of the states", "program": "our DFT code", "known_error": "In our tests on eleven compounds of Cr to Ni, VASP's U, which acts on other orbitals than our DFT code's, gave the d states 1 to 9 points more of the valence edge, in one made the lowest empty state another band's, and moved the d states' centre up by up to 0.4 eV and the anion's p down by up to 0.6 in the five where those were compared, while another choice of orbitals often changes a share by 10 to 60% of itself."}, "notes": ["Our DFT code projects the states on free atoms' orbitals, made orthogonal by Löwdin's method, and our own script averages over energy, so counts and shares are approximate.", "A shell's centre is the mean energy of the middle 80% of its filled states, over all its element's atoms, and its marks are the means around their 10% and 90% points. Its count includes its share of the bonds, so a formally empty shell has one too.", "What a shell has below the lowest energy that is counted, as in the 2s bands of N, O and F, is left out, so its count can be short.", "Energies are from the valence-band top, and states are counted down to −12 eV. A shell may have gaps between its marks, so its centre is a mean and needn't be a level. Weight in a distant band can pull a mark far out, and the centre too.", "The U lowers the filled states of the shell that it acts on and raises the empty ones, so these figures depend on its size.", "The shares of the highest filled and the lowest empty state are means over any states that are degenerate with them. Those within 0.3 eV can differ, since a flatter band nearby can outweigh that state.", "The rest of the states lies in shells that aren't named, such as most elements' outer s, or in no orbital, as between the atoms. Most metals' empty p shells aren't projected on, so their neighbours' counts and shares take in part of that weight.", "These states are calculated without spin–orbit coupling, which would split W 5d.", "The remaining notes are on the crystal's structure and ground state.", "The gap in r²SCAN+U may be too narrow, but a U on Mo or W can also open a gap in a crystal that is really a metal.", "The magnetic orders were compared without spin–orbit coupling, which is strong on W, and can change which is lowest.", "r²SCAN+U can choose the wrong magnetic order, or give one to a crystal that really has none."], "caution": "The crystal's structure or ground state is in some doubt; see the notes after the results.", "values": {"filled_shells": {"Cr 3d": {"electrons_per_atom": 4.1, "centre_eV": -3.36, "lower_mark_eV": -6.7, "upper_mark_eV": -1.4}, "W 5d": {"electrons_per_atom": 3.3, "centre_eV": -5.56, "lower_mark_eV": -7.5, "upper_mark_eV": -0.6}, "O 2p": {"electrons_per_atom": 5.1, "centre_eV": -4.68, "lower_mark_eV": -7.1, "upper_mark_eV": -2.8}}, "shares_within_0.3_eV_of_the_valence_band_top_percent": {"W 5d": 50, "O 2p": 40, "Cr 3d": 5, "the rest": 5}, "shares_within_0.3_eV_of_the_conduction_band_bottom_percent": {"W 5d": 47, "Cr 3d": 27, "O 2p": 18, "the rest": 8}, "shares_of_the_highest_filled_state_percent": {"W 5d": 51, "O 2p": 47, "the rest": 3}, "shares_of_the_lowest_empty_state_percent": {"W 5d": 42, "Cr 3d": 35, "O 2p": 14, "the rest": 9}, "other_spins_edge_below_the_valence_band_top_eV": 2.41, "other_spins_edge_above_the_conduction_band_bottom_eV": 0.59, "top_and_bottom_have_opposite_spins": false}, "structure": {"cell": {"a": 5.105, "b": 5.282, "c": 9.049, "beta": 124.13}, "sites": [["Mg", "4e", 0.2484, 0.0482, 0.7476], ["Cr", "2a", 0, 0, 0], ["W", "2d", 0.5, 0, 0.5], ["O", "4e", 0.126, 0.0765, 0.251], ["O", "4e", 0.2436, 0.6781, 0.0609], ["O", "4e", 0.3937, 0.1824, 0.0718]], "relaxed_in": "r²SCAN+U (U = 1 eV on Cr and 3 eV on W)", "starting_structure": "a calculated one from the Alexandria database"}, "ground_state": {"method": "r²SCAN+U", "program": "our DFT code", "energy_above_hull_meV_per_atom": 104, "magnetic_order": "ferromagnetic"}, "notes_on_the_results": {"notes": ["The remaining notes are on the crystal's structure and ground state.", "Another structure of this formula, one from the Materials Project in space group P1, lies 22 meV per atom below the crystal.", "The lowest calculated mixture of competing phases rests on the fitted energy of W, with which that metal's compounds are usually off by 0.1 eV for each of its atoms, and seldom by over 0.3. Alloys and other metal-rich compounds of W are left out in r²SCAN+U, and one of them might lower the mixture.", "The gap depends on the magnetic order: on the k-points of the final runs in r²SCAN+U, an order with opposed spins at +6.1 meV per Cr or W atom has a gap about 0.3 eV wider than the given order's.", "The electrons with a U may settle in several states, and this is the lowest that a search found in this cell."]}, "run_times": {"this_property": ["Our DFT code, r²SCAN+U single point with density of states (20 atoms, 100 k-points, 968-point k-mesh for the density of states, spin-polarised): 81 s on 16 vCPUs (AMD EPYC)."]}}